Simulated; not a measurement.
{"series": "Adatoms on Co(0001) with Ni in a quarter of its top layer", "what_changes": "the adatom", "about": "These values are gathered from the members' own records, and the series may have further members that aren't given here. A pair of members is compared in the methods that have both. The methods disagree on it if two put it in opposite orders, each by more than any stated margin, and it's otherwise too close to tell if one is within that margin. Signs are counted likewise. A percentage is null where the mean size is within the margin. Agreement between methods doesn't show that they're right.", "quantities": [{"quantity": "barrier for hopping, in the easiest direction, in eV", "methods_and_checks": ["Plane-wave PAW in the DFT code. Sites and paths were searched on a learned potential that was corrected to each member's first method, and were converged in every semilocal one, while any hybrid's values are single points. A barrier for hopping is the highest saddle on the lowest route that was found from the adatom's lowest site to a copy of it, less that site's energy. On flat faces, mostly of metals, r²SCAN+rVV10's barriers have a median error of 26% against 87 measurements, which misses our mark of 20%. No strained, capped, alloyed or partly covered metal was among them."], "members": [{"member": "Co", "RPBE": 0.267, "r²SCAN+rVV10": 0.152}, {"member": "Cu", "RPBE": 0.072, "r²SCAN+rVV10": 0.077}, {"member": "Mo", "note": "Its own record lists a doubt.", "RPBE": 0.533, "r²SCAN+rVV10": 0.273}, {"member": "Ru", "RPBE": 0.241, "r²SCAN+rVV10": 0.149}], "agreement": {"margin": 0.02, "r²SCAN+rVV10 against RPBE": {"on_each_member's_sign": {"agree": 4, "disagree": 0}, "on_each_pair's_order": {"agree": 5, "disagree": 0, "too_close_to_tell": 1}, "mean_difference": -0.116, "mean_absolute_difference_as_percent_of_the_mean_size": 42.4, "mean_absolute_difference_in_changes_between_members_as_percent_of_their_mean_size": 58.1}}}, {"quantity": "adsorption energy, in eV", "methods_and_checks": ["Plane-wave PAW in the DFT code. Sites and paths were searched on a learned potential that was corrected to each member's first method, and were converged in every semilocal one, while any hybrid's values are single points. An adsorption energy is from the clean slab and the free atom, and is negative where the atom binds. Against 26 measured adsorption energies of metal atoms, nearly all on metals, r²SCAN+rVV10's median error is 26% (0.53 eV; always guessing the measured median gives 15%), and it binds too strongly in 21. That misses our mark of 10%."], "members": [{"member": "Co", "RPBE": -3.33, "r²SCAN+rVV10": -3.798}, {"member": "Cu", "RPBE": -2.496, "r²SCAN+rVV10": -3.299}, {"member": "Mo", "note": "Its own record lists a doubt.", "RPBE": -3.399, "r²SCAN+rVV10": -3.157}, {"member": "Ru", "RPBE": -4.124, "r²SCAN+rVV10": -4.774}], "agreement": {"margin": 0.02, "r²SCAN+rVV10 against RPBE": {"on_each_member's_sign": {"agree": 4, "disagree": 0}, "on_each_pair's_order": {"agree": 4, "disagree": 2}, "mean_difference": -0.42, "mean_absolute_difference_as_percent_of_the_mean_size": 16.2, "mean_absolute_difference_in_changes_between_members_as_percent_of_their_mean_size": 67.0}}}]}